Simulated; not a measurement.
{"formula": "RbLiTlF5", "space_group": "C2/c", "property": "orbital make-up of the electronic states", "method": {"name": "r²SCAN, with Löwdin's projections of the states", "program": "our DFT code", "known_error": "In our tests on 61 crystals, our DFT code and VASP agreed within 0.05 eV on a centre and 1 point on a share nine times in ten, but another choice of orbitals often changes a share by 10 to 60% of itself, and typically moves a centre by 0.1 eV, or by 0.3 for an early metal's d and 0.7 for a metal's p."}, "notes": ["Our DFT code projects the states on free atoms' orbitals, made orthogonal by Löwdin's method, and our own script averages over energy, so counts and shares are approximate.", "A shell's centre is the mean energy of the middle 80% of its filled states, over all its element's atoms, and its marks are the means around their 10% and 90% points. Its count includes its share of the bonds, so a formally empty shell has one too.", "What a shell has below the lowest energy that is counted, as in the 2s bands of N, O and F, is left out, so its count can be short.", "Energies are from the valence-band top, and states are counted down to −12 eV, or −17 for Rb 4p and Tl 6s. A shell may have gaps between its marks, so its centre is a mean and needn't be a level. Weight in a distant band can pull a mark far out, and the centre too.", "The shares of the highest filled and the lowest empty state are means over any states that are degenerate with them. Those within 0.3 eV can differ, since a flatter band nearby can outweigh that state.", "The rest of the states lies in shells that aren't named, such as most elements' outer s, or in no orbital, as between the atoms. Most metals' empty p shells aren't projected on, so their neighbours' counts and shares take in part of that weight.", "These states are calculated without spin–orbit coupling, which would split Rb 4p and Tl 6p.", "The remaining notes are on the crystal's structure and ground state.", "The gap of a halide in r²SCAN is typically 25 to 35% too narrow, by our tests."], "structure": {"cell": {"a": 7.385, "b": 10.025, "c": 8.223, "beta": 114}, "sites": [["Rb", "4e", 0, 0.3409, 0.25], ["Li", "4e", 0, 0.6927, 0.25], ["Tl", "4a", 0, 0, 0], ["F", "4e", 0, 0.0731, 0.25], ["F", "8f", 0.0902, 0.1978, 0.6093], ["F", "8f", 0.199, 0.4276, 0.9029]], "relaxed_in": "r²SCAN", "starting_structure": "a calculated one from the Alexandria database"}, "values": {"filled_shells": {"Rb 4p": {"electrons_per_atom": 6.0, "centre_eV": -6.59, "lower_mark_eV": -6.6, "upper_mark_eV": -6.4}, "Tl 6s": {"electrons_per_atom": 0.6, "centre_eV": -4.43, "lower_mark_eV": -4.8, "upper_mark_eV": -3.4}, "Tl 6p": {"electrons_per_atom": 0.5, "centre_eV": -2.18, "lower_mark_eV": -4.1, "upper_mark_eV": -1.2}, "F 2p": {"electrons_per_atom": 5.7, "centre_eV": -1.12, "lower_mark_eV": -3.0, "upper_mark_eV": -0.4}}, "shares_within_0.3_eV_of_the_valence_band_top_percent": {"F 2p": 90, "the rest": 10}, "shares_within_0.3_eV_of_the_conduction_band_bottom_percent": {"Tl 6s": 44, "F 2p": 27, "Tl 6p": 1, "the rest": 28}, "shares_of_the_highest_filled_state_percent": {"F 2p": 90, "the rest": 10}, "shares_of_the_lowest_empty_state_percent": {"Tl 6s": 41, "F 2p": 25, "the rest": 35}}, "ground_state": {"method": "r²SCAN", "program": "our DFT code", "energy_above_hull_meV_per_atom": 36, "magnetic_order": "none"}, "notes_on_the_results": {"notes": ["The highest energy at which Rb 4p holds most of the states is −6.50 eV, and the next band begins 1.65 eV above that."]}, "run_times": {"this_property": ["Our DFT code, r²SCAN single point with density of states (16 atoms, 100 k-points, 800-point k-mesh for the density of states): 35 s on 16 vCPUs (Intel Xeon)."]}}